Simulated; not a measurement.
{"formula": "Hf3Zr3CrBi2", "space_group": "P-62m", "property": "Bader charges", "method": {"name": "r²SCAN, with Bader's analysis of the density", "program": "our DFT code", "known_error": "In our tests on over 100 crystals, our DFT code's and VASP's mean charges of an element differed by 0.01 e in the median, and by about 0.3 e at most, in perchlorates, where our DFT code's match a calculation with all the electrons."}, "notes": ["A Bader charge is not an oxidation state: in a salt it's usually smaller, and in an alloy it also counts how the atoms share the space.", "Our own script averages the atoms' charges, and gives any maximum of the density on a bond between two like atoms of a non-metal or metalloid to those atoms.", "Electrons between the atoms, as in an electride, count as an atom's unless the density has a maximum there.", "The values leave out spin–orbit coupling.", "The remaining notes are on the crystal's structure and ground state.", "r²SCAN puts the magnetic metals Cr, Fe and Co too low in energy beside many of their compounds, so one that has been made can seem unstable, most of all where that element is among its competing phases.", "r²SCAN can give a metal moments that are too large, or that the real one lacks, and can choose the wrong order."], "caution": "The crystal's structure or ground state is in some doubt; see the notes after the results.", "values": {"mean_charges_e": {"Hf": 0.7, "Zr": 1.03, "Cr": -1.8, "Bi": -1.7}, "mean_basin_volumes_Å3": {"Hf": 19.5, "Zr": 18.5, "Cr": 22.4, "Bi": 32.6}}, "structure": {"cell": {"a": 7.801, "c": 3.827}, "sites": [["Hf", "3f", 0.2356, 0, 0], ["Zr", "3g", 0.608, 0, 0.5], ["Cr", "1b", 0, 0, 0.5], ["Bi", "2c", "1/3", "2/3", 0]], "relaxed_in": "r²SCAN", "starting_structure": "a calculated one from the Open Quantum Materials Database"}, "ground_state": {"method": "r²SCAN", "program": "our DFT code", "energy_above_hull_meV_per_atom": 2, "magnetic_order": "ferromagnetic", "kind_of_order_is_decided_in_this_method": false}, "notes_on_the_results": {"notes": ["The remaining notes are on the crystal's structure and ground state.", "The magnetic order is undecided, since the lowest states are too close to rank with confidence."]}, "run_times": {"this_property": ["Our DFT code, r²SCAN single point with Bader charges (9 atoms, 624 k-points, spin-polarised): 3.7 min on 4 vCPUs (AMD EPYC)."]}}